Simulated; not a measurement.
{"subject": "GaSb with Se on 6.25% of the Sb sites (1.1×10²¹ cm⁻³)", "series": ["Dopants on 6.25% of the Sb sites of GaSb (1.1×10²¹ cm⁻³)", "Se on Sb in GaSb"], "host": {"name": "GaSb", "space_group": "F-43m", "conventional_vectors_ang": {"a": [0.0, 0.0, -6.105], "b": [0.0, 6.105, 0.0], "c": [6.105, 0.0, 0.0]}, "about": "Its lattice was relaxed beforehand in our DFT code, with r²SCAN+rVV10.", "conduction_edge_at": "Γ", "valence_edge_at": "Γ"}, "cell": {"about": "One neutral dopant in a periodic cell with the undoped lattice, so the dopants form an ordered array, all of them substitutional, with no pairs, clusters or compensating defects. It doesn't show whether so much can be dissolved, or how much of it would be active in a real sample. In particular, one neutral dopant can't form a negative DX centre by taking another's electron.", "formula": "Ga16Sb15Se", "nearest_dopants_apart_ang": 10.6, "vectors_ang": [[-6.105, 6.105, 6.105], [6.105, -6.105, 6.105], [6.105, 6.105, -6.105]]}, "structure": {"method": "r²SCAN in VASP 6.6.1 (our patched build), on a k-mesh of 3×3×3, through Γ, with our own optimiser. PBEsol first relaxed 6 starts with no symmetry in a cell of 64 atoms: the dopant on its site, with its neighbours moved out or in, with a bond broken in either of two ways, and shaken. r²SCAN then relaxed the lowest few there, each with the symmetry that it nearly had, and the best once more with no symmetry and a bond stretched. The lowest, and up to three others that might be lower at this concentration, were then relaxed in this cell. A form with less symmetry is taken only if it's lower by about 0.03 eV. In r²SCAN, a dopant whose valence differs from the replaced atom's began with a moment, and unless one is given lost it, or was lower without it. A hybrid's own relaxation, which wasn't run, might trap a carrier that this leaves free.", "site": "Sb site, beside 4 Ga", "point_group": "-43m", "keeps_the_site's_symmetry": true, "dopant's_move_ang": 0.0, "bonds_ang": ["Ga 2.606", "Ga 2.606", "Ga 2.606", "Ga 2.606"], "the_replaced_atom's_bonds_ang": ["Ga 2.643", "Ga 2.643", "Ga 2.643", "Ga 2.643"], "atoms_near_the_dopant_ang": ["Se 0.000 0.000 0.000", "Ga -1.505 1.505 1.505", "Ga -1.505 -1.505 -1.505", "Ga 1.505 1.505 -1.505", "Ga 1.505 -1.505 1.505"]}, "lattice_strain": {"method": "r²SCAN in VASP 6.6.1 (our patched build): the doped cell's stress, less the undoped cell's and corrected for the plane waves' cutoff and the forces left on its atoms, over the host's stiffness. This is the strain that would free the cell, to first order, averaged over the dopant's orientations. It includes the free carriers' own effect. The bands below are at the undoped lattice, and the gap's further change is the undoped host's under this strain, in r²SCAN.", "known_error": "Against measured lattices, for 17 dopants in Si, Ge, diamond, GaAs, GaSb and two oxides, the median error in the strain over the dopants' density was 0.25 Å³, or 9%, with every sign right, which passed our check. In those oxides, Nb's in SrTiO₃ was 1% too large, and Sn's in In₂O₃ 37% too small. It has no layered host. ", "mean_linear_strain_percent": -0.008, "linear_strain_over_the_dopants'_density_ang3": -0.07, "gap's_further_change_eV": 0.002}, "bands": {"method": "Each method is a self-consistent run in VASP 6.6.1 (our patched build) on the structure above, with a Gaussian smearing of 0.08 eV and no spin–orbit coupling. Our own script unfolds its orbitals by projecting them on the host's Bloch states. A doped cell's band edge is where most of the weight of the host's edge state has gone, so the dopant's own states may lie in the gap beyond it. Where the dopant splits degenerate states, an edge or valley is the mean of those that fold onto one k-point of the cell. Changes are from the same cell with no dopant, and an edge's own shift is against the mean potential at the cores of the host's atoms beyond the dopant's neighbours. A share on an atom is that of the weight within all the atoms' spheres. Carriers count as free where over half of their orbital (or 35%, if that gives a whole number of them) lies on the host's few states nearest the edge, or nearly all on its nearest dozen, and the edge itself holds some. Two filled orbitals that share one such state evenly count as one. The plane waves reach 430 eV, with the PAW files Ga_d_GW, Sb_GW and Se_GW. The undoped host's Fermi surface for that many carriers comes from fine k-meshes of its primitive cell, in the same method, at 0 K, and gives the rigid bands' values. The unfolded band's shift and slope at 4 pairs of k-points then give the values with the dopant, and those with the same carriers in a uniform background in its place. Those points lie away from the array's Bragg planes, on HSE06's surface for the nearest of 0.5, 1, 2 or 3 carriers in the cell. An ordered array also slows an orbital just by mixing in the host's states that it folds nearby, as a random alloy wouldn't. So the slope is divided by that which the same mixture of up to 14 of the nearest would have in the rigid bands. The Fermi level and the edges keep the array's repulsion between those states, except among nearly level ones, whose mean is taken. The optical mass is ne²/ε₀ωp², with ωp unscreened, so a measured plasma edge lies lower by about √ε∞. It has no enhancement by phonons. None of these functionals has the carriers' dynamical screening, which narrows a real doped crystal's gap, and only the hybrid has part of their exchange. The absorption edge is the lowest vertical transition that the carriers don't block, whether or not it's allowed, with no excitons or band tails. The band that holds no carriers is taken to shift as its edge does. The array folds host states near the conduction edge onto each other, and the dopant's self-consistent potential mixes them. The scattering potential is the root-mean-square matrix element between those that first become nearly level, about 0.17 eV from the edge and 1.03 Å⁻¹ apart, times the cell's volume. Where a second band is nearly level at the same wavevector, the mean includes the element with it too, which may be zero by symmetry. In the Born approximation the rate of scattering between them goes as its square. It isn't a mobility, and says nothing of scattering between other states. It's left out where the dopant mixes them strongly with further levels.", "known_error": "The masses missed our check against measured plasma energies: for 10 pairs of host and dopant, HSE06's median error was 32%, and the meta-GGAs' 19 to 34%. In HSE06, Mo in In₂O₃ got no mass, and counts as a miss. P in Ge was within 1%, Sn in In₂O₃ about 10% too light, C in GaAs 45% too heavy, and Nb in SrTiO₃ 65% too light. Two labs' masses for Al in ZnO themselves differ by a factor of 1.8. The rise of the absorption edge, or of the Fermi level over the valence edge, missed our check: for 10 donors in oxides and GaN, HSE06's was always above the measured one, by a median of 0.24 eV, or 82%, and the meta-GGAs' by 0.23 to 0.29 eV. It had the right order in 39 of the 41 pairs of one lab's samples that differ by over 0.05 eV. The gap's narrowing by carriers missed our check: for Si in β-Ga₂O₃ and Zn in GaAs, HSE06 gave only about 12% of that inferred from measurements, and the meta-GGAs about 5%. In our tests on F in ZnO and Al in Si, a cutoff of 620 eV with finer grids moved the meta-GGAs' change of gap, Fermi level and mass by at most 1%. For Al in 54 atoms of Si, a finer k-mesh moved HSE06's by 3%, 1% and under 1%. The array's shape matters. For 147 dopants in two shapes of cell, scaled to one concentration, r²SCAN's change of gap differed by a median of 0.012 eV (28% of it), and for one in ten by over 0.04 eV, or more than its own size. Between two shapes of cell, for 120 donors and acceptors in r²SCAN, the dopant's effect on the Fermi level differed by a median of 0.006 eV (2% of its depth), and for one in ten by over 0.04 eV (9%). Its effect on the mass differed by under 4% of the mass for nine in ten. ", "HSE06, a screened hybrid": {"k_mesh": "2×2×2, shifted off Γ", "spin": "It was run without spin.", "outcome": "Each dopant gives 1 free electron to the host's conduction band, or 1.1×10²¹ cm⁻³.", "undoped_gap_eV": 0.838, "gap_change_eV": -0.28, "conduction_edge": {"shift_eV": -0.417, "weight_kept_percent": 83, "on_the_dopant_percent": 4.3, "split_between": [{"shift_eV": -0.417, "weight_percent": 83}, {"shift_eV": 0.722, "weight_percent": 10}]}, "valence_edge": {"shift_eV": -0.137, "weight_kept_percent": 94, "on_the_dopant_percent": 2.2}, "next_valleys": [{"band": "conduction", "at": "L", "from_the_edge_when_undoped_eV": 0.178, "change_eV": 0.271}, {"band": "conduction", "at": "0.81 of the way from Γ to X", "from_the_edge_when_undoped_eV": 0.527, "change_eV": 0.301}], "free_electrons": {"with_the_dopant": {"fermi_level_above_the_conduction_edge_eV": 0.802, "fermi_level_above_the_valence_edge_eV": 1.359, "absorption_edge's_rise_eV": 0.554, "optical_mass_in_electron_masses": 0.215, "unscreened_plasma_energy_eV": 2.65}, "undoped_in_a_uniform_background": {"gap_change_eV": -0.01, "fermi_level_above_the_conduction_edge_eV": 0.612, "absorption_edge's_rise_eV": 0.635, "optical_mass_in_electron_masses": 0.199, "unscreened_plasma_energy_eV": 2.76}, "undoped_with_rigid_bands": {"fermi_level_above_the_conduction_edge_eV": 0.633, "absorption_edge's_rise_eV": 0.666, "optical_mass_in_electron_masses": 0.201, "unscreened_plasma_energy_eV": 2.74, "states_at_the_fermi_level_per_eV_cm3": 6.3e+21}}, "band_at_the_fermi_surface": {"slope_over_the_undoped_band's": 0.93, "at_each_pair_of_k_points": [0.92, 0.93, 0.94, 0.94], "with_only_the_seven_nearest_put_down_to_the_array": 0.86, "with_the_array's_own_slowing": 0.65, "weight_kept_percent": 61, "on_the_dopant_percent": 7.0, "mostly_in_its_shell": "s", "on_the_replaced_atom_when_undoped_percent": 3.3}, "scattering_potential_for_electrons_eV_ang3": 98.0, "notes": ["The dopant's effect on the Fermi level's depth is uncertain, as another method's note shows.", "The mass with the dopant is rough, and may change much with the cell, since the band keeps only 61% of its weight at the sampled k-points."]}, "r²SCAN, a meta-GGA": {"k_mesh": "6×6×6, shifted off Γ", "spin": "It was run without spin.", "outcome": "Each dopant gives 1 free electron to the host's conduction band, or 1.1×10²¹ cm⁻³.", "gap_change_eV": -0.231, "conduction_edge": {"shift_eV": -0.381, "weight_kept_percent": 85, "on_the_dopant_percent": 4.0, "split_between": [{"shift_eV": -0.381, "weight_percent": 84}, {"shift_eV": 0.758, "weight_percent": 10}]}, "valence_edge": {"shift_eV": -0.15, "weight_kept_percent": 94, "on_the_dopant_percent": 2.4}, "next_valleys": [{"band": "conduction", "at": "L", "from_the_edge_when_undoped_eV": 0.195, "change_eV": 0.236}, {"band": "conduction", "at": "0.81 of the way from Γ to X", "from_the_edge_when_undoped_eV": 0.559, "change_eV": 0.266}], "free_electrons": {"with_the_dopant": {"fermi_level_above_the_conduction_edge_eV": 0.808, "fermi_level_above_the_valence_edge_eV": 1.082, "absorption_edge's_rise_eV": 0.61, "optical_mass_in_electron_masses": 0.219, "unscreened_plasma_energy_eV": 2.63}, "undoped_in_a_uniform_background": {"gap_change_eV": 0.0, "fermi_level_above_the_conduction_edge_eV": 0.645, "absorption_edge's_rise_eV": 0.677, "optical_mass_in_electron_masses": 0.202, "unscreened_plasma_energy_eV": 2.74}, "undoped_with_rigid_bands": {"fermi_level_above_the_conduction_edge_eV": 0.659, "absorption_edge's_rise_eV": 0.691, "optical_mass_in_electron_masses": 0.203, "unscreened_plasma_energy_eV": 2.73, "states_at_the_fermi_level_per_eV_cm3": 6.5e+21}, "rigid_bands'_change_with_spin_orbit_coupling": {"fermi_level's_depth_eV": -0.006, "optical_mass_percent": 2}}, "band_at_the_fermi_surface": {"slope_over_the_undoped_band's": 0.93, "at_each_pair_of_k_points": [0.91, 0.93, 0.93, 0.93], "with_only_the_seven_nearest_put_down_to_the_array": 0.86, "with_the_array's_own_slowing": 0.66, "weight_kept_percent": 63, "on_the_dopant_percent": 6.9, "mostly_in_its_shell": "s", "on_the_replaced_atom_when_undoped_percent": 3.3}, "scattering_potential_for_electrons_eV_ang3": 93.0, "notes": ["The dopant's effect on the Fermi level's depth is uncertain. Against the uniform background it's +0.16 eV by the sampled k-points, but +0.12 eV by the two cells' own k-meshes, of a depth of 0.81 eV.", "The mass with the dopant is rough, and may change much with the cell, since the band keeps only 63% of its weight at the sampled k-points."]}, "TASK, a meta-GGA made for band gaps": {"k_mesh": "6×6×6, shifted off Γ", "spin": "It was run without spin.", "outcome": "Each dopant gives 1 free electron to the host's conduction band, or 1.1×10²¹ cm⁻³.", "gap_change_eV": -0.229, "conduction_edge": {"shift_eV": -0.391, "weight_kept_percent": 86, "on_the_dopant_percent": 3.9, "split_between": [{"shift_eV": -0.391, "weight_percent": 86}, {"shift_eV": 0.951, "weight_percent": 10}]}, "valence_edge": {"shift_eV": -0.161, "weight_kept_percent": 94, "on_the_dopant_percent": 2.3}, "next_valleys": [{"band": "conduction", "at": "L", "from_the_edge_when_undoped_eV": 0.225, "change_eV": 0.23}, {"band": "conduction", "at": "0.81 of the way from Γ to X", "from_the_edge_when_undoped_eV": 0.683, "change_eV": 0.214}], "free_electrons": {"with_the_dopant": {"fermi_level_above_the_conduction_edge_eV": 0.779, "fermi_level_above_the_valence_edge_eV": 1.439, "absorption_edge's_rise_eV": 0.601, "optical_mass_in_electron_masses": 0.218, "unscreened_plasma_energy_eV": 2.64}, "undoped_in_a_uniform_background": {"gap_change_eV": -0.012, "fermi_level_above_the_conduction_edge_eV": 0.682, "absorption_edge's_rise_eV": 0.721, "optical_mass_in_electron_masses": 0.201, "unscreened_plasma_energy_eV": 2.75}, "undoped_with_rigid_bands": {"fermi_level_above_the_conduction_edge_eV": 0.7, "absorption_edge's_rise_eV": 0.751, "optical_mass_in_electron_masses": 0.202, "unscreened_plasma_energy_eV": 2.74, "states_at_the_fermi_level_per_eV_cm3": 5.5e+21}}, "band_at_the_fermi_surface": {"slope_over_the_undoped_band's": 0.93, "at_each_pair_of_k_points": [0.93, 0.93, 0.93], "with_only_the_seven_nearest_put_down_to_the_array": 0.87, "with_the_array's_own_slowing": 0.66, "weight_kept_percent": 60, "on_the_dopant_percent": 6.5, "mostly_in_its_shell": "s", "on_the_replaced_atom_when_undoped_percent": 3.2}, "scattering_potential_for_electrons_eV_ang3": 94.0, "notes": ["At some of the sampled k-points the unfolded band isn't well defined, and the values rest on the others.", "The dopant's effect on the Fermi level's depth is uncertain, as another method's note shows.", "The mass with the dopant is rough, and may change much with the cell, since the band keeps only 60% of its weight at the sampled k-points."]}, "LAK, a meta-GGA made for gaps and bonding": {"k_mesh": "6×6×6, shifted off Γ", "spin": "It was run without spin.", "outcome": "Each dopant gives 1 free electron to the host's conduction band, or 1.1×10²¹ cm⁻³.", "gap_change_eV": -0.243, "conduction_edge": {"shift_eV": -0.392, "weight_kept_percent": 84, "on_the_dopant_percent": 4.2, "split_between": [{"shift_eV": -0.392, "weight_percent": 83}, {"shift_eV": 0.67, "weight_percent": 11}]}, "valence_edge": {"shift_eV": -0.15, "weight_kept_percent": 94, "on_the_dopant_percent": 2.2}, "next_valleys": [{"band": "conduction", "at": "L", "from_the_edge_when_undoped_eV": 0.132, "change_eV": 0.244}, {"band": "conduction", "at": "0.81 of the way from Γ to X", "from_the_edge_when_undoped_eV": 0.467, "change_eV": 0.276}], "free_electrons": {"with_the_dopant": {"fermi_level_above_the_conduction_edge_eV": 0.728, "fermi_level_above_the_valence_edge_eV": 1.239, "absorption_edge's_rise_eV": 0.516, "optical_mass_in_electron_masses": 0.227, "unscreened_plasma_energy_eV": 2.58}, "undoped_in_a_uniform_background": {"gap_change_eV": -0.008, "fermi_level_above_the_conduction_edge_eV": 0.566, "absorption_edge's_rise_eV": 0.588, "optical_mass_in_electron_masses": 0.209, "unscreened_plasma_energy_eV": 2.69}, "undoped_with_rigid_bands": {"fermi_level_above_the_conduction_edge_eV": 0.571, "absorption_edge's_rise_eV": 0.602, "optical_mass_in_electron_masses": 0.21, "unscreened_plasma_energy_eV": 2.69, "states_at_the_fermi_level_per_eV_cm3": 6.7e+21}}, "band_at_the_fermi_surface": {"slope_over_the_undoped_band's": 0.92, "at_each_pair_of_k_points": [0.91, 0.92, 0.92, 0.93], "with_only_the_seven_nearest_put_down_to_the_array": 0.85, "with_the_array's_own_slowing": 0.66, "weight_kept_percent": 63, "on_the_dopant_percent": 6.9, "mostly_in_its_shell": "s", "on_the_replaced_atom_when_undoped_percent": 3.3}, "scattering_potential_for_electrons_eV_ang3": 92.0, "notes": ["The dopant's effect on the Fermi level's depth is uncertain. Against the uniform background it's +0.16 eV by the sampled k-points, but +0.12 eV by the two cells' own k-meshes, of a depth of 0.73 eV.", "The mass with the dopant is rough, and may change much with the cell, since the band keeps only 63% of its weight at the sampled k-points."]}}, "run_times": ["PBEsol relaxation of a doped cell in VASP, 6 runs (64 atoms): 125 to 265 s each on 16 vCPUs (AMD EPYC, Intel Xeon).", "r²SCAN relaxation of a doped cell in VASP, 2 runs (64 atoms): 1,726 to 8,345 s each on 32 vCPUs (AMD EPYC).", "r²SCAN relaxation of a doped cell in VASP (32 atoms): 425 s on 16 vCPUs (Intel Xeon).", "r²SCAN bands of the doped cell in VASP (32 atoms): 409 s on 32 vCPUs (AMD EPYC).", "r²SCAN stress of the doped cell in VASP (32 atoms): 1,235 s on 16 vCPUs (AMD EPYC).", "r²SCAN stress of the undoped cell in VASP (32 atoms): 718 s on 16 vCPUs (AMD EPYC).", "r²SCAN bands of the undoped cell in VASP (32 atoms): 610 s on 32 vCPUs (Intel Xeon).", "r²SCAN bands of the undoped cell with carriers in a uniform background in VASP (32 atoms): 526 s on 32 vCPUs (AMD EPYC).", "TASK bands of the doped cell in VASP (32 atoms): 658 s on 32 vCPUs (AMD EPYC).", "TASK bands of the undoped cell in VASP (32 atoms): 464 s on 32 vCPUs (AMD EPYC).", "TASK bands of the undoped cell with carriers in a uniform background in VASP (32 atoms): 580 s on 32 vCPUs (Intel Xeon).", "LAK bands of the doped cell in VASP (32 atoms): 512 s on 32 vCPUs (AMD EPYC).", "LAK bands of the undoped cell in VASP (32 atoms): 427 s on 32 vCPUs (AMD EPYC).", "LAK bands of the undoped cell with carriers in a uniform background in VASP (32 atoms): 552 s on 32 vCPUs (Intel Xeon).", "HSE06 bands of the doped cell in VASP (32 atoms): 2,525 s on 32 vCPUs (AMD EPYC).", "HSE06 bands of the undoped cell in VASP (32 atoms): 2,069 s on 32 vCPUs (Intel Xeon).", "HSE06 bands of the undoped cell with carriers in a uniform background in VASP (32 atoms): 2,359 s on 32 vCPUs (Intel Xeon)."]}